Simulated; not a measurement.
{"formula": "BaSrPt4Sn2", "space_group": "P-6m2", "property": "plasma frequency and Fermi velocity", "method": {"name": "r²SCAN", "program": "The DFT code and BoltzTraP2 26.3.1", "known_error": "In our tests on 28 metals, its plasma frequencies missed the measured ones by 13% in the median and were mostly too high, most of all in the magnets Fe and FeSn, at 1.7 and 2.6 times the measured."}, "notes": ["BoltzTraP2 interpolated the bands from 1386 irreducible k-points. The sums over the Fermi surface are at 300 K, without spin–orbit coupling. The plasma frequency is Drude's, unscreened. All electrons are taken to have one mean free path λ, which isn't calculated. Correlations that make electrons heavier are left out."], "structure": {"cell": {"a": 4.593, "c": 10.91}, "sites": [["Ba", "1a", 0, 0, 0], ["Sr", "1d", "1/3", "2/3", 0.5], ["Pt", "2g", 0, 0, 0.3062], ["Pt", "2h", "1/3", "2/3", 0.2117], ["Sn", "2i", "2/3", "1/3", 0.2586]], "relaxed_in": "r²SCAN", "starting_structure": "a calculated one from the Open Quantum Materials Database"}, "values": {"plasma_frequency_eV": 5.66, "rms_fermi_velocity_1e5_m_per_s": 8.21, "resistivity_times_mean_free_path_1e-16_ohm_m2": 13.9, "lowest_plasma_frequency_eV": 1.63, "highest_plasma_frequency_eV": 6.83, "resistivity_times_mean_free_path_along_best_axis_1e-16_ohm_m2": 9.66, "resistivity_times_mean_free_path_along_worst_axis_1e-16_ohm_m2": 118}, "ground_state": {"method": "r²SCAN", "program": "dft", "energy_above_hull_meV_per_atom": 101, "magnetic_order": "none"}, "notes_on_the_results": {"notes": ["The plasma frequency is 6.83 eV in the ab plane and 1.63 along c, with a root mean square of 5.66. On their own k-mesh, these sums have 0.45 states per eV and atom at the Fermi level.", "The resistivity times λ is 9.66 × 10⁻¹⁶ Ω m² in the ab plane and 118 along c, with a harmonic mean of 13.9."]}, "run_times": {"this_property": ["r²SCAN single point with band energies, 2 runs (8 atoms, 324 k-points): 36 s (bands at 42 k-points) and 52 s (bands at 96 k-points) on 4 vCPUs (Intel Xeon).", "r²SCAN single point with band energies, 7 runs (8 atoms, 324 k-points): from 18 s (bands at 320 k-points) to 98 s (bands at 1,386 k-points) on 16 vCPUs, summing to 5.5 min.", "BoltzTraP2, band interpolation and Boltzmann transport, 5 runs (8 atoms): from 6 s (4 bands, 42 irreducible k-points) to 19 s (4 bands, 1,386 irreducible k-points) on 4 vCPUs (AMD EPYC), summing to 47 s.", "Together these used 97 vCPU-minutes."]}}